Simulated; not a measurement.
{"material": "amorphous Ba₂Nb₂O₇ on GaN", "family": "amorphous insulators on GaN and silicon carbide", "design": {"channel": "GaN", "host": "Ba", "guest": "Nb", "share": 0.5, "nitrogen": 0}, "what": "one cell of amorphous Ba₂Nb₂O₇", "formula": "Ba18Nb18O63", "method": "Quenched from the melt with the learned potential PET-MAD, which also gave the vibrations, and relaxed with its cell in r²SCAN (our DFT code). The gap with vibrations is from one snapshot, so its difference from the gap at rest is noisy. A gap is at Γ. It passes over one filled level for every 20 anions, and up to as many empty ones that are spread over fewer than ten atoms. Our DFT code is version 0.2.0, and VASP is version 6.6.1, in our patched build r10. PET-MAD gives forces in two ways, as the gradient of its energy and by a quicker direct prediction, which needn't agree with it. This cell was quenched with the gradient, and the glasses in the method's own check against measurements with the direct forces. The optical permittivity is from r²SCAN in VASP.", "check_against_measurements": {"summary": "Barriers for holes were compared with 18 photoemission values from three groups, mostly of simple oxides on GaN. A change of insulator within one group's values was 0.63 eV off, against 1.03 eV for predicting no change, but among the metal oxides alone it was hardly better than predicting no change. Barriers for electrons failed the same check (1.6 eV off, no better than no change), and oxynitrides, the interface's own dipole and the other properties are unchecked.", "properties": {"barrier for holes": {"bar": "missed, with an error in a change of 0.63 eV, where 0.5 was allowed and predicting no change gives 1.03", "least_change_taken_as_resolved": "0.65 eV"}}, "failed": {"barrier for electrons": "an error in a change of 1.63 eV, against a bar of 0.50 and 1.60 for predicting no change"}}, "known_limit": "Against 12 measured cases on GaN and SiC, ten of this method's conduction edges were within about 0.8 eV, as often high as low. MgO's was about 3 eV too low, and that of an oxide of Al and Ti 1.5 eV too high. So a change in the barrier for electrons between insulators was no better than predicting none.", "caveats": ["By our own rule, a cell is partly crystallised if its cations' strongest Bragg peak is over half a perfect crystal's. Glassy ones have 0.15 to 0.4 of it, and some lie between.", "The hybrid's gaps of these glasses can miss those of real films by about 2 eV either way. Silica's is 9.9 eV against a measured 8.9 (Afanas'ev and Stesmans, 2000), and MgO's barriers on GaN are 2.3 eV for holes and 0.1 for electrons, against a measured 1.2 and 2.8 (Supardan and colleagues, 2019)."], "quench_ps": 13.8, "partly_crystallised": false, "density_g_cm3": 4.671, "optical_permittivity_zz": 3.34, "gap_ev": {"r2scan": 3.317, "hse06": 4.336, "dielectric_dependent_pbe0": 5.524, "dielectric_dependent_pbe0_with_vibrations": 5.514}, "cations": {"Ba": {"anions_around": 6.667, "median_bond_angstrom": 2.749}, "Nb": {"anions_around": 5.222, "median_bond_angstrom": 1.941}}, "largest_force_left_ev_angstrom": 0.055, "structure_from_learned_potential": {"lattice_angstrom": [[12.437, 0.0, 0.0], [0.0, 12.437, 0.0], [0.0, 0.0, 12.437]], "sites_fractional": [["O", 0.6155, 0.521, 0.0824], ["Nb", 0.667, 0.3647, 0.0662], ["O", 0.1194, 0.6486, 0.6291], ["O", 0.7656, 0.9162, 0.8046], ["Nb", 0.938, 0.2689, 0.3361], ["Nb", 0.2112, 0.4492, 0.0097], ["O", 0.62, 0.8721, 0.5134], ["Nb", 0.1446, 0.3482, 0.7869], ["O", 0.4335, 0.9798, 0.4668], ["O", 0.535, 0.9967, 0.655], ["Ba", 0.6202, 0.1981, 0.824], ["O", 0.1577, 0.7846, 0.4286], ["O", 0.9415, 0.0009, 0.1611], ["O", 0.7785, 0.9024, 0.3101], ["O", 0.243, 0.0852, 0.3647], ["Ba", 0.2852, 0.4043, 0.4965], ["Ba", 0.6195, 0.296, 0.3868], ["Ba", 0.3224, 0.2256, 0.1872], ["O", 0.605, 0.3298, 0.1944], ["Ba", 0.5748, 0.8189, 0.9024], ["O", 0.5036, 0.0779, 0.9504], ["O", 0.7307, 0.7209, 0.0322], ["Nb", 0.6729, 0.6472, 0.1456], ["Ba", 0.8564, 0.8787, 0.0163], ["O", 0.1869, 0.601, 0.9316], ["O", 0.6587, 0.9551, 0.0801], ["O", 0.1406, 0.382, 0.6422], ["O", 0.8572, 0.3826, 0.3847], ["O", 0.5113, 0.0997, 0.1948], ["Nb", 0.4967, 0.572, 0.553], ["Nb", 0.8576, 0.1092, 0.703], ["O", 0.1174, 0.5264, 0.1055], ["Ba", 0.5553, 0.9169, 0.2999], ["O", 0.968, 0.9917, 0.7221], ["O", 0.8125, 0.4008, 0.0565], ["O", 0.1462, 0.204, 0.8042], ["O", 0.3683, 0.565, 0.6262], ["O", 0.8361, 0.1511, 0.3243], ["O", 0.4884, 0.7831, 0.708], ["Nb", 0.1077, 0.6842, 0.0355], ["Nb", 0.0551, 0.7142, 0.5188], ["Ba", 0.2806, 0.0856, 0.9137], ["Ba", 0.1675, 0.9418, 0.2232], ["O", 0.4891, 0.4592, 0.4627], ["O", 0.9559, 0.8132, 0.5701], ["O", 0.7121, 0.1442, 0.6508], ["Nb", 0.6566, 0.0181, 0.5644], ["O", 0.342, 0.4579, 0.0726], ["Ba", 0.9535, 0.5273, 0.2329], ["Nb", 0.8546, 0.8539, 0.7057], ["O", 0.1103, 0.8155, 0.9494], ["O", 0.5645, 0.7278, 0.2037], ["O", 0.7795, 0.7296, 0.6676], ["O", 0.1961, 0.9319, 0.7762], ["O", 0.0421, 0.0264, 0.9342], ["O", 0.2654, 0.4142, 0.8555], ["O", 0.4245, 0.701, 0.9488], ["Nb", 0.4725, 0.8578, 0.5841], ["Ba", 0.9744, 0.2268, 0.0026], ["O", 0.1728, 0.3086, 0.0322], ["O", 0.7731, 0.6242, 0.2522], ["O", 0.2567, 0.0697, 0.1027], ["Ba", 0.3754, 0.6575, 0.145], ["O", 0.9739, 0.6129, 0.444], ["O", 0.8346, 0.1621, 0.8361], ["O", 0.9998, 0.9835, 0.3811], ["O", 0.9894, 0.3091, 0.206], ["Ba", 0.7796, 0.736, 0.4383], ["Nb", 0.0658, 0.9197, 0.8397], ["O", 0.6701, 0.6278, 0.8345], ["O", 0.652, 0.6176, 0.5443], ["O", 0.96, 0.6745, 0.0555], ["O", 0.6897, 0.1972, 0.0371], ["O", 0.2912, 0.1562, 0.5761], ["Nb", 0.6984, 0.5901, 0.6952], ["O", 0.6337, 0.0911, 0.4426], ["Ba", 0.097, 0.082, 0.5497], ["O", 0.0497, 0.2622, 0.4314], ["Nb", 0.3111, 0.7425, 0.4257], ["O", 0.2944, 0.6018, 0.3929], ["O", 0.322, 0.8263, 0.5697], ["O", 0.3504, 0.813, 0.3045], ["O", 0.4143, 0.2377, 0.3948], ["O", 0.9363, 0.2047, 0.6295], ["Nb", 0.591, 0.0853, 0.0721], ["Ba", 0.4714, 0.5173, 0.8797], ["Nb", 0.357, 0.1119, 0.4539], ["Ba", 0.279, 0.716, 0.7683], ["O", 0.9552, 0.8023, 0.8092], ["Ba", 0.8642, 0.547, 0.9139], ["O", 0.0244, 0.4, 0.859], ["O", 0.8112, 0.4974, 0.7079], ["O", 0.4685, 0.7198, 0.4836], ["O", 0.1777, 0.7387, 0.1514], ["O", 0.8065, 0.9723, 0.596], ["Ba", 0.9518, 0.4225, 0.5748], ["O", 0.5937, 0.3619, 0.9348], ["Nb", 0.8837, 0.0056, 0.2965], ["O", 0.5658, 0.506, 0.6846]]}, "structure_after_r2scan": {"lattice_angstrom": [[12.924, -0.14, 0.143], [-0.14, 11.412, -0.02], [0.143, -0.02, 12.421]], "sites_fractional": [["O", 0.5601, 0.5402, 0.0756], ["Nb", 0.6458, 0.3901, 0.0851], ["O", 0.0868, 0.5971, 0.5034], ["O", 0.7532, 0.9464, 0.7299], ["Nb", 0.9352, 0.29, 0.3679], ["Nb", 0.2035, 0.4337, 0.0275], ["O", 0.6247, 0.8511, 0.5], ["Nb", 0.1305, 0.3389, 0.8037], ["O", 0.4379, 0.9459, 0.4619], ["O", 0.5491, 0.9603, 0.6629], ["Ba", 0.5478, 0.2141, 0.7556], ["O", 0.1867, 0.8121, 0.4377], ["O", 0.9697, 0.0277, 0.2438], ["O", 0.7964, 0.9015, 0.3197], ["O", 0.2545, 0.1109, 0.4468], ["Ba", 0.2365, 0.4265, 0.4759], ["Ba", 0.6297, 0.3175, 0.4257], ["Ba", 0.4154, 0.2373, 0.1763], ["O", 0.612, 0.3586, 0.2242], ["Ba", 0.5933, 0.8332, 0.8681], ["O", 0.5895, 0.0698, 0.9026], ["O", 0.7357, 0.7415, 0.0013], ["Nb", 0.6639, 0.6641, 0.1095], ["Ba", 0.8753, 0.8627, 0.1212], ["O", 0.2219, 0.5905, 0.9562], ["O", 0.7656, 0.0204, 0.0433], ["O", 0.1482, 0.3515, 0.6565], ["O", 0.8582, 0.4171, 0.4103], ["O", 0.5715, 0.0931, 0.1382], ["Nb", 0.4738, 0.544, 0.5602], ["Nb", 0.8424, 0.115, 0.7249], ["O", 0.1109, 0.5299, 0.1143], ["Ba", 0.5721, 0.9418, 0.2937], ["O", 0.9525, 0.9843, 0.7243], ["O", 0.7582, 0.5039, 0.0692], ["O", 0.1026, 0.1818, 0.813], ["O", 0.346, 0.5523, 0.627], ["O", 0.8559, 0.1518, 0.4053], ["O", 0.5266, 0.7038, 0.6748], ["Nb", 0.1103, 0.6816, 0.029], ["Nb", 0.0495, 0.7427, 0.4594], ["Ba", 0.2273, 0.0881, 0.9544], ["Ba", 0.18, 0.9781, 0.2697], ["O", 0.4501, 0.4295, 0.4636], ["O", 0.9461, 0.7604, 0.5739], ["O", 0.7124, 0.1481, 0.6535], ["Nb", 0.6774, 0.9976, 0.5698], ["O", 0.3226, 0.4253, 0.1002], ["Ba", 0.9178, 0.535, 0.2082], ["Nb", 0.8519, 0.8341, 0.6784], ["O", 0.0997, 0.7552, 0.8869], ["O", 0.5645, 0.7726, 0.1459], ["O", 0.755, 0.7109, 0.6674], ["O", 0.1613, 0.939, 0.7695], ["O", 0.0277, 0.9804, 0.9627], ["O", 0.2584, 0.3838, 0.8736], ["O", 0.4199, 0.7265, 0.914], ["Nb", 0.4911, 0.8268, 0.5849], ["Ba", 0.9378, 0.1886, 0.0384], ["O", 0.1233, 0.2981, 0.0125], ["O", 0.7488, 0.6706, 0.2282], ["O", 0.2755, 0.096, 0.1346], ["Ba", 0.3765, 0.6878, 0.1223], ["O", 0.9747, 0.7142, 0.3396], ["O", 0.83, 0.1763, 0.8555], ["O", 0.0153, 0.9382, 0.445], ["O", 0.9552, 0.311, 0.2237], ["Ba", 0.7619, 0.7014, 0.4331], ["Nb", 0.0389, 0.8999, 0.8364], ["O", 0.644, 0.5955, 0.8372], ["O", 0.6352, 0.5555, 0.5347], ["O", 0.9662, 0.6764, 0.0489], ["O", 0.7438, 0.263, 0.0556], ["O", 0.4163, 0.1727, 0.6071], ["Nb", 0.6662, 0.5573, 0.6938], ["O", 0.6407, 0.0871, 0.4599], ["Ba", 0.1068, 0.1063, 0.6028], ["O", 0.0556, 0.3008, 0.442], ["Nb", 0.3291, 0.7577, 0.4154], ["O", 0.2949, 0.6158, 0.3645], ["O", 0.3458, 0.8091, 0.5897], ["O", 0.3602, 0.8339, 0.2893], ["O", 0.4645, 0.1821, 0.3681], ["O", 0.9274, 0.2111, 0.6441], ["Nb", 0.6597, 0.1202, 0.024], ["Ba", 0.4544, 0.5097, 0.8895], ["Nb", 0.3934, 0.1034, 0.4766], ["Ba", 0.2779, 0.7205, 0.775], ["O", 0.9171, 0.7839, 0.8044], ["Ba", 0.8523, 0.5769, 0.8917], ["O", 0.019, 0.4349, 0.8299], ["O", 0.7772, 0.4649, 0.7045], ["O", 0.4677, 0.6938, 0.4677], ["O", 0.1708, 0.7898, 0.1138], ["O", 0.8182, 0.945, 0.5398], ["Ba", 0.9603, 0.4406, 0.6117], ["O", 0.5548, 0.3109, 0.9892], ["Nb", 0.9009, 0.995, 0.373], ["O", 0.5378, 0.4557, 0.6902]]}, "run_times": ["r²SCAN and HSE06 on the channel's crystal in our DFT code (4 atoms): 11 s on 16 vCPUs (Intel Xeon).", "melt and quench of the insulator on the channel with PET-MAD, 10 runs (276 atoms): 1,013 to 7,109 s each on 16 vCPUs (AMD EPYC).", "r²SCAN relaxation of the stack in our DFT code, 10 runs (366 atoms): 547 to 914 s each on 16 vCPUs (AMD EPYC).", "melt, quench and vibrations of the glass with PET-MAD, on its energy's gradient, 6 runs (99 atoms): 1,965 to 2,122 s each on 4 vCPUs (Intel Xeon).", "r²SCAN relaxation of the glass in our DFT code, 6 runs (99 atoms): 332 to 1,158 s each on 16 vCPUs (AMD EPYC, Intel Xeon).", "levels of the glass in our DFT code, once with HSE06 and twice with dielectric-dependent PBE0, 6 runs (99 atoms): 512 to 792 s each on 16 vCPUs (Intel Xeon)."]}